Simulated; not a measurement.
{"formula": "La3RhPt8", "space_group": "R-3m", "property": "Bader charges", "method": {"name": "r²SCAN, with Bader's analysis of the density", "program": "our DFT code", "known_error": "In our tests on over 100 crystals, our DFT code's and VASP's mean charges of an element differed by 0.01 e in the median, and by about 0.3 e at most, in perchlorates, where our DFT code's match a calculation with all the electrons."}, "notes": ["Sites are numbered by element in the order of the structure's list, and are given only where an element's atoms differ by 0.05 e or more.", "A Bader charge is not an oxidation state: in a salt it's usually smaller, and in an alloy it also counts how the atoms share the space.", "Our own script averages the atoms' charges, and gives any maximum of the density on a bond between two like atoms of a non-metal or metalloid to those atoms.", "Electrons between the atoms, as in an electride, count as an atom's unless the density has a maximum there.", "The values leave out spin–orbit coupling."], "values": {"mean_charges_e": {"La": 1.62, "Rh": -0.38, "Pt": -0.56}, "charges_of_unlike_sites_e": {"La1": 1.73, "La2": 1.57, "Pt1": -0.45, "Pt2": -0.6}, "mean_basin_volumes_Å3": {"La": 19.6, "Rh": 17.4, "Pt": 19.2}}, "structure": {"cell": {"a": 5.44, "c": 26.912}, "sites": [["La", "3a", 0, 0, 0], ["La", "6c", 0, 0, 0.1407], ["Rh", "3b", 0, 0, 0.5], ["Pt", "6c", 0, 0, 0.3325], ["Pt", "18h", 0.1659, 0.8341, 0.249]], "relaxed_in": "r²SCAN", "starting_structure": "a calculated one from the Open Quantum Materials Database"}, "ground_state": {"method": "r²SCAN", "program": "our DFT code", "energy_above_hull_meV_per_atom": 11, "magnetic_order": "none"}, "run_times": {"this_property": ["Our DFT code, r²SCAN single point with Bader charges (12 atoms, 500 k-points): 44 s on 4 vCPUs (AMD EPYC)."]}}